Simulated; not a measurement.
{"formula": "Sc3Co2NiSn3", "space_group": "P-62m", "property": "orbital make-up of the electronic states", "method": {"name": "r²SCAN, with Löwdin's projections of the states", "program": "our DFT code", "known_error": "In our tests on 61 crystals, our DFT code and VASP agreed within 0.05 eV on a centre and 1 point on a share nine times in ten, but another choice of orbitals often changes a share by 10 to 60% of itself, and typically moves a centre by 0.1 eV, or by 0.3 for an early metal's d and 0.7 for a metal's p."}, "notes": ["Our DFT code projects the states on free atoms' orbitals, made orthogonal by Löwdin's method, and our own script averages over energy, so counts and shares are approximate.", "A shell's centre is the mean energy of the middle 80% of its filled states, over all its element's atoms, and its marks are the means around their 10% and 90% points. Its count includes its share of the bonds, so a formally empty shell has one too.", "Energies are from the Fermi level, and states are counted down to −12 eV, or −17 for Sc 3d, Sn 5s and Sn 5p. A shell may have gaps between its marks, so its centre is a mean and needn't be a level. Weight in a distant band can pull a mark far out, and the centre too.", "Densities of states are of both spins, and are converged to about 5%, except beside narrow peaks and in dips. Those at the Fermi level are averaged over about 0.1 eV, so beside a steep edge they take in its tail.", "The rest of the states lies in shells that aren't named, such as most elements' outer s, or in no orbital, as between the atoms. Most metals' empty p shells aren't projected on, so their neighbours' counts and shares take in part of that weight.", "The d shell of Sc is wide enough to take in part of the neighbours' states, so its weight in the filled states and at the Fermi level can be too high.", "These states are calculated without spin–orbit coupling, which would split Sn 5p.", "The remaining notes are on the crystal's structure and ground state.", "r²SCAN puts the magnetic metals Cr, Fe and Co too low in energy beside many of their compounds, so one that has been made can seem unstable, most of all where that element is among its competing phases.", "r²SCAN can give a metal moments that are too large, or that the real one lacks, and can choose the wrong order."], "structure": {"cell": {"a": 7.298, "c": 3.414}, "sites": [["Sc", "3f", 0.3949, 0, 0], ["Co", "2d", "1/3", "2/3", 0.5], ["Ni", "1a", 0, 0, 0], ["Sn", "3g", 0.727, 0, 0.5]], "relaxed_in": "r²SCAN", "starting_structure": "a calculated one from the Open Quantum Materials Database"}, "values": {"filled_shells": {"Sc 3d": {"electrons_per_atom": 2.0, "centre_eV": -1.87, "lower_mark_eV": -5.3, "upper_mark_eV": -0.4}, "Co 3d": {"electrons_per_atom": 7.9, "centre_eV": -1.6, "lower_mark_eV": -2.8, "upper_mark_eV": -0.6}, "Ni 3d": {"electrons_per_atom": 8.9, "centre_eV": -2.12, "lower_mark_eV": -3.4, "upper_mark_eV": -1.2}, "Sn 5s": {"electrons_per_atom": 1.4, "centre_eV": -8.01, "lower_mark_eV": -9.8, "upper_mark_eV": -4.1}, "Sn 5p": {"electrons_per_atom": 3.1, "centre_eV": -3.16, "lower_mark_eV": -6.0, "upper_mark_eV": -0.8}}, "states_at_the_fermi_level_per_eV_per_atom": 0.46, "mean_states_per_eV_per_atom_in_ranges_from_the_fermi_level": {"−1.5 to 0 eV": 1.04, "−0.3 to 0 eV": 0.66, "0 to 0.3 eV": 0.37, "0 to 1.5 eV": 0.48}, "shares_at_the_fermi_level_percent": {"Sc 3d": 36, "Co 3d": 28, "Sn 5p": 14, "Ni 3d": 4, "Sn 5s": 1, "the rest": 17}, "states_at_the_fermi_level_per_eV_per_atom_of_its_element": {"Sc 3d": 0.5, "Co 3d": 0.59, "Ni 3d": 0.17, "Sn 5s": 0.009, "Sn 5p": 0.2}}, "ground_state": {"method": "r²SCAN", "program": "our DFT code", "energy_above_hull_meV_per_atom": 20, "magnetic_order": "antiferromagnetic"}, "notes_on_the_results": {"notes": ["Within 1.5 eV of the Fermi level the density of states, per eV and atom and averaged over about 0.1 eV, is highest (2.02) at −1.00 eV. It stays above half of that from −1.38 to −0.78 eV. Within 1.5 eV of the Fermi level it is lowest (0.19) at +0.55 eV."]}, "run_times": {"this_property": ["Our DFT code, r²SCAN single point with density of states (9 atoms, 360 k-points, 2,299-point k-mesh for the density of states, spin-polarised): 65 s on 16 vCPUs (AMD EPYC)."]}}